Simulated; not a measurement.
{"formula": "CuInSeS", "space_group": "Cc", "property": "point defect", "of": {"defect": "In vacancy"}, "method": {"name": "r²SCAN supercell at one k-point, searched from several starting structures in PBEsol, corrected for its size, and set against HSE06's band edges", "program": "VASP 6.6.1, with our DFT code for the band edges and the permittivity, and pydefect 0.10.1 for the correction"}, "notes": ["Charges from +1 to −3 were calculated, in a supercell of 48 atoms whose images lie 10.6 Å apart. There, at one mean-value k-point, away from Γ, VASP relaxed 36 defect structures with PBEsol, and then, with r²SCAN, the best at each charge that the defect held. A relaxation stops, often at its first step in the second functional, once it is predicted to gain under 4 meV more in the first or 8 meV in the second, and that gain is counted. One that runs out of steps may have up to 50 meV left. The size correction (after Kumagai and Oba) uses a static permittivity of 11.5 to 12.0 by axis, from our DFT code's perturbation theory with r²SCAN. That functional gives this crystal a direct gap of only 0.25 eV, so the permittivity is a rough one, from a coarse k-mesh that avoids the points of high symmetry.", "At a charge of −1 or above, the vacancy's holes can bond the anions around it in many ways. So further starting structures brought those anions together, or moved one towards the empty site. The most promising new structures, if any, were also relaxed in r²SCAN, and count where it finds them clearly lower. A still lower one isn't ruled out.", "The remaining notes are on the crystal's structure and ground state.", "r²SCAN puts Cu's and Ag's filled d levels too high, so such a compound's gap is typically 0.6 to 1.1 eV too narrow, and can close."], "caution": "Some of these results are doubtful; see the notes after them.", "values": {"host_band_gap_eV": 1.0, "stable_charges": [1, -1, -3], "further_charges_may_be_stable": true, "transition_levels": [{"charges": "+1/-1", "above_valence_band_eV": 0.26, "below_conduction_band_eV": 0.75}, {"charges": "-1/-3", "above_valence_band_eV": 0.65, "below_conduction_band_eV": 0.35}], "formation_energy_with_fermi_level_at_valence_band_top_eV": {"+1": 2.24, "-1": 2.75, "-2": 3.41, "-3": 4.05}, "formation_energy_with_fermi_level_in_mid_gap_eV": 2.25, "growth_for_these_energies": {"favours_the_defect": "most", "chemical_potentials_from_elements_at_0_K_eV": {"In": -1.75}, "in_equilibrium_with": ["elemental Se", "solid CuInS₂ from the Materials Project", "solid CuInSe₂ from the Materials Project", "solid Cu₂InS₃ from Alexandria"]}, "opposite_growth": {"chemical_potentials_from_elements_at_0_K_eV": {"In": -0.49}, "in_equilibrium_with": ["elemental Cu", "solid CuInSe₂ from the Materials Project", "solid InSe from the Materials Project"], "adds_to_formation_energy_eV": 1.26}}, "structure": {"cell": {"a": 8.006, "b": 8.007, "c": 6.958, "beta": 125.06}, "sites": [["Cu", "4a", 0, 0.1088, 0], ["In", "4a", 0.0193, 0.3709, 0.4992], ["Se", "4a", 0.3713, 0.1419, 0.2489], ["S", "4a", 0.401, 0.3873, 0.7497]], "relaxed_in": "r²SCAN", "starting_structure": "a calculated one from the Open Quantum Materials Database"}, "ground_state": {"method": "r²SCAN", "program": "our DFT code", "energy_above_hull_meV_per_atom": 2, "magnetic_order": "none"}, "notes_on_the_results": {"notes": ["Aligned by the mean electrostatic potential, HSE06's valence-band top lies 0.63 eV below r²SCAN's, and its conduction-band bottom 0.11 eV above r²SCAN's, whose gap is 0.26 eV with the supercell's settings. Unless it is said below, a deep level stays put while those edges move, so its depth changes by that edge's shift.", "The level (+1/−1) takes more than one electron at once (negative U), and there the charge 0 lies 0.21 eV higher by a hydrogen-like estimate. The level (−1/−3) takes more than one electron at once, but there the charge −2 lies 0.01 eV higher, so near that a negative U isn't shown.", "At a charge of −3, its 2 nearest S (at first 2.51 Å away) move about 0.1 Å inwards, and its 2 nearest Se (at first 2.60 Å away) move about 0.2 Å inwards. At a charge of −1, one Se atom nearby moves 1.0 Å towards the site, and then has 1 S at 2.34 Å, 1 Cu at 2.41 Å and 1 In at 2.65 Å. At a charge of +1, one Se atom nearby moves 2.2 Å, into the empty site, and then has 1 S at 2.35 Å and 1 Se at 2.54 Å.", "These energies put the crystal 2 meV per atom above its competing phases of other formulas, which is within the functional's error, so it is taken as level with them, which narrows the chemical potentials' range or fixes them.", "The following capture's numbers are only for information, and aren't settled, since its level may in truth be shallow. At a charge of −3 the defect can capture a hole from the valence-band top, which frees 0.64 eV. The atoms then move, by 0.9 amu^½ Å in mass-weighted distance, and give 0.06 eV to phonons, so the emission peaks at 0.59 eV. Of that relaxation, 0.03 eV is the correction for the cell's size, mostly for the ions' polarisation beyond it. The motion and its forces are only those within the cell. They relax too little within the cell for the phonons' energy to be told from noise, but by a classical estimate the band is 0.13 eV wide at half its height at 300 K. As it came, that energy is 29 meV, for a Huang–Rhys factor of 1.9, which is only for information. The two states' parabolas cross 1.6 eV up, which is the classical barrier to capture without light. Any error in HSE06's gap passes into these energies. This capture is at the level (−2/−3), 0.64 eV above the valence-band top and 0.36 eV below the conduction-band bottom. That isn't among the levels above, since the state at a charge of −2 misses being stable by 0.01 eV where it comes nearest. In that state, with one unpaired electron and 55% of the atoms' spin on six Cu, one Se and one S, its 2 nearest S (at first 2.51 Å away) move about 0.1 Å inwards, and its 2 nearest Se (at first 2.60 Å away) move about 0.2 Å inwards.", "With the Fermi level at the conduction-band bottom, Cu on In's site and a distant vacancy of Cu together cost 1.3 eV less, so there this vacancy may turn into such a pair.", "The size correction reaches 2.3 eV, so the energy at a charge of −3 is less sure. The level (+1/−1) lies inside r²SCAN's own valence band, and would leave the gap if it moved with that edge to HSE06's. Only the nearest neighbours are listed, so longer bonds may be left out."], "on_the_method": {"known_error": "This sort of defect wasn't checked systematically, but donors' levels deeper than 0.1 eV were 0.4 eV from measured ones on average, and anion vacancies' 0.6 eV; formation energies were 0.5 eV off for Schottky and Frenkel pairs, nearly all in halides, and a like calculation of neutral oxygen vacancies was 0.8 eV off."}}, "run_times": {"this_property": ["Our DFT code, r²SCAN single point (8 atoms, 60 k-points): 11 s on 4 vCPUs (AMD EPYC).", "Our DFT code, HSE06 single point with band energies (8 atoms, 75 k-points, bands at 1 k-point): 77 s on 16 vCPUs (AMD EPYC).", "Our DFT code, r²SCAN single point with band energies (8 atoms, 5×5×5 k-mesh, bands at 4 k-points): 16 s on 4 vCPUs (AMD EPYC).", "Our DFT code, r²SCAN DFPT permittivity and Born charges with their ground state (8 atoms, 48 k-points): 2.9 min on 16 vCPUs (AMD EPYC).", "Our DFT code, r²SCAN DFPT Γ-point phonons with their ground state (8 atoms, 48 k-points): 13 min on 16 vCPUs (AMD EPYC).", "pydefect, finite-size charge corrections, 42 runs: 2 to 3 s each on 4 vCPUs, summing to 88 s.", "Its runs, timed or not, include those on the perfect crystal, and any on an element, but not those behind its hull of competing phases."]}}